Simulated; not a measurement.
{"series": "Knocking atoms off bare MgO(100), then modified (O replaced by 2 Cl: 8 in the cell, or 5.7 per nm²), along the normal", "what_changes": "the kicked atoms", "about": "These values are gathered from the members' own records, and the series may have further members that aren't given here. A pair of members is compared in the methods that have both. The methods disagree on it if two put it in opposite orders, each by more than any stated margin, and it's otherwise too close to tell if one is within that margin. Signs are counted likewise. A percentage is null where the mean size is within the margin. Agreement between methods doesn't show that they're right.", "quantities": [{"quantity": "the least kick that takes it off, in eV", "methods_and_checks": ["Molecular dynamics in r²SCAN in VASP, on few k-points, with each threshold found to within 3%. Where surfaces are compared, each has one site, chosen for its few bonds to the host, and beside a foreign atom if any is. It needn't be the easiest site. A group's atoms all get the same velocity, and the threshold for a recoil of just one of them could be quite different. A sample was searched again in other functionals. Three thresholds in r²SCAN were checked against electron-beam damage. A threshold's largest part is the energy to free an atom, which was checked by 24 elements' cohesive energies, without zero-point or spin–orbit terms. In r²SCAN those are a mean of 0.36 eV (6%) off, and the differences between elements 0.51 eV (25%), of which 94% have the right sign. The three thresholds meet the marks that were set beforehand, and those differences miss theirs, of 20%. Neither check has a surface of this sort, so it's unchecked."], "members": [{"member": "Mg from atom 94, with 6 bonds to Cl", "note": "It probably has to squeeze past another atom.", "r²SCAN": 11.2}, {"member": "MgCl from atom 94, with 6 bonds to Cl and Mg", "note": "MgCl₂ leaves.", "r²SCAN": 7.74}]}, {"quantity": "the frozen removal energy, in eV", "methods_and_checks": ["In VASP, on few k-points. The energy to take the kicked atoms far away with every atom frozen, theirs and the slab's, as single points on the r²SCAN structure. The slab and the free atoms are each neutral, and each the lowest that a few starting spins led to. The other methods start from r²SCAN's electronic states, and only rVV10 has long-range dispersion. Nothing relaxes, so it's more than a desorption energy. It can't be measured."], "members": [{"member": "Mg from atom 94, with 6 bonds to Cl", "r²SCAN": 9.56, "r²SCAN+rVV10": 9.69, "PBEsol": 8.93, "RPBE": 8.09, "HSE06": 9.9}, {"member": "MgCl from atom 94, with 6 bonds to Cl and Mg", "r²SCAN": 7.54, "r²SCAN+rVV10": 7.79, "PBEsol": 7.16, "RPBE": 6.21, "HSE06": 7.68}], "agreement": {"margin": 0.1, "all methods": {"on_each_member's_sign": {"agree": 2, "disagree": 0}, "on_each_pair's_order": {"agree": 1, "disagree": 0}}, "r²SCAN+rVV10 against r²SCAN": {"on_each_member's_sign": {"agree": 2, "disagree": 0}, "on_each_pair's_order": {"agree": 1, "disagree": 0}, "mean_difference": 0.19, "mean_absolute_difference_as_percent_of_the_mean_size": 2.2, "mean_absolute_difference_in_changes_between_members_as_percent_of_their_mean_size": 5.9}, "PBEsol against r²SCAN": {"on_each_member's_sign": {"agree": 2, "disagree": 0}, "on_each_pair's_order": {"agree": 1, "disagree": 0}, "mean_difference": -0.505, "mean_absolute_difference_as_percent_of_the_mean_size": 5.9, "mean_absolute_difference_in_changes_between_members_as_percent_of_their_mean_size": 12.4}, "RPBE against r²SCAN": {"on_each_member's_sign": {"agree": 2, "disagree": 0}, "on_each_pair's_order": {"agree": 1, "disagree": 0}, "mean_difference": -1.4, "mean_absolute_difference_as_percent_of_the_mean_size": 16.4, "mean_absolute_difference_in_changes_between_members_as_percent_of_their_mean_size": 6.9}, "HSE06 against r²SCAN": {"on_each_member's_sign": {"agree": 2, "disagree": 0}, "on_each_pair's_order": {"agree": 1, "disagree": 0}, "mean_difference": 0.24, "mean_absolute_difference_as_percent_of_the_mean_size": 2.8, "mean_absolute_difference_in_changes_between_members_as_percent_of_their_mean_size": 9.9}}}]}